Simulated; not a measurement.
{"formula": "C8H12Cl4FeN6", "space_group": "P-1", "property": "magnetic ground state among collinear orders", "method": {"name": "r²SCAN+rVV10", "program": "dft", "known_error": "On insulators without a U in our tests, it told rightly whether a magnet has a net moment or is an antiferromagnet in 124 of 135, missed measured ordered moments by 0.4 μB on average, and gave an order to 9 of 22 that really have none. Its competing phases and elements may have used any of our builds. Put on one zero, their energies agreed within 0.13 meV per atom in nine of ten, but about one magnetic run in fifty ended in another state."}, "notes": ["The moments are spins alone, and a site's is that within a sphere whose radius is about 0.4 of its atom's shortest bond.", "A label such as Cl1 counts that element's sites, in the structure's order.", "Without a U, the gap in r²SCAN+rVV10 of a compound with moments on an open d shell can be several times too narrow."], "caution": "Some of these results are doubtful; see the notes after them.", "structure": {"cell": {"a": 7.131, "b": 7.208, "c": 7.864, "alpha": 114.82, "beta": 110.24, "gamma": 97.71}, "sites": [["Fe", "1a", 0, 0, 0], ["C", "2i", 0.2445, 0.3067, 0.4749], ["C", "2i", 0.3789, 0.7676, 0.4704], ["C", "2i", 0.41, 0.4077, 0.67], ["C", "2i", 0.4465, 0.1366, 0.3291], ["N", "2i", 0.1995, 0.8096, 0.4443], ["N", "2i", 0.2637, 0.1701, 0.3034], ["N", "2i", 0.4043, 0.6308, 0.3049], ["H", "2i", 0.0762, 0.7461, 0.3004], ["H", "2i", 0.0948, 0.3348, 0.4495], ["H", "2i", 0.1885, 0.9172, 0.5731], ["H", "2i", 0.2812, 0.5557, 0.1575], ["H", "2i", 0.403, 0.5214, 0.8093], ["H", "2i", 0.4621, 0.0298, 0.1922], ["Cl", "2i", 0.1193, 0.6869, 0.9153], ["Cl", "2i", 0.2176, 0.1506, 0.8728]], "relaxed_in": "r²SCAN+rVV10", "starting_structure": "a measured one from the Crystallography Open Database"}, "values": {"magnetic_order": "antiferromagnetic", "kind_of_order_is_decided_in_this_method": true, "net_moment_μB_per_formula_unit": 0.0, "site_moments_μB": {"Fe": [3.58, -3.58], "Cl1": [0.07, -0.07], "Cl2": [0.05, -0.05]}, "list_of_orders": [{"order": "the ground state's order (spins opposed in none of the Fe–Fe pairs at 7.13 Å, all at 7.21 Å and none at 7.86 Å)", "energy_meV_per_magnetic_atom": -2.2}, {"order": "spins opposed in all of the Fe–Fe pairs at 7.13 Å, all at 7.21 Å and all at 7.86 Å", "energy_meV_per_magnetic_atom": -2.0}, {"order": "spins opposed in all of the Fe–Fe pairs at 7.13 Å, none at 7.21 Å and none at 7.86 Å", "energy_meV_per_magnetic_atom": -1.5}, {"order": "spins opposed in none of the Fe–Fe pairs at 7.13 Å, none at 7.21 Å and all at 7.86 Å", "energy_meV_per_magnetic_atom": -1.3}, {"order": "parallel spins", "energy_meV_per_magnetic_atom": 0}]}, "ground_state": {"method": "r²SCAN+rVV10", "program": "dft", "energy_above_hull_meV_per_atom": 159}, "notes_on_the_results": {"notes": ["By their coarse meshes of k-points, the list's energies can be several meV off.", "Spins are parallel out to 7.13 Å, and opposed in all of the Fe–Fe pairs at 7.21 Å and in none at 7.86 Å. The spins form alternating (010) layers, 6.2 Å apart. With its spins parallel, the net moment is 4.00 μB per formula unit, which counts the spin outside the spheres too.", "This is the lowest state found from nine collinear starts. The list's distances and energies, per Fe, are from rougher runs with fewer k-points, on the structure relaxed from parallel spins. With the full k-points, and relaxed only where that promised a gain, this state lies 2.2 meV per Fe below parallel spins. Relaxing this order promised next to no gain, so its structure is the one to which the parallel start relaxed. The list leaves out further states, from −0.6 up.", "Other spin states of Fe were relaxed from the one that is given, of a net 4 μB per Fe, with any net moment held. They kept its symmetry, so another distortion could lower them. The state without spin polarisation lies 693 meV per Fe higher. The state of 2 μB lies 599 meV per Fe higher."]}}